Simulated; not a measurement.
{"formula": "LuN", "space_group": "Fm-3m", "property": "band gap", "method": {"name": "HSE06, without phonons or spin–orbit coupling, but for the values that name the coupling", "program": "dft"}, "structure": {"cell": {"a": 4.737}, "sites": [["Lu", "4a", 0, 0, 0], ["N", "4b", 0.5, 0.5, 0.5]], "relaxed_in": "r²SCAN", "starting_structure": "a measured one from the Crystallography Open Database"}, "values": {"band_gap_eV": 0.85, "gap_type": "indirect", "valence_top_at": "Γ", "conduction_bottom_at": "X", "least_direct_gap_eV": 1.58, "least_direct_gap_at": "X", "band_gap_with_spin_orbit_eV": 0.81}, "measured": ["The measured least direct gap is about 1.7 eV, at an unstated temperature, by optical spectroscopy, on a film (Devese et al., AIP Advances, 2022).", "A measured gap includes the effects of vibrations and of spin–orbit coupling, which usually narrow it, and an optical one is lower again by the exciton's binding. Where the gap is indirect, a value that isn't said to be direct or indirect may be the lowest direct gap.", "Measured: band gap 1.55 eV (rock-salt).", "Measured: band gap 1.6 eV (rock-salt).", "Measured: smallest direct gap 1.55 eV (optical absorption edge).", "Measured: smallest direct gap 1.6 eV (optical interband edge)."], "ground_state": {"method": "r²SCAN", "program": "dft", "energy_above_hull_meV_per_atom": 0, "band_gap_eV": 0.2, "magnetic_order": "none"}, "notes_on_the_results": {"notes": ["The gap with spin–orbit coupling is HSE06's, less the 0.04 eV that the coupling takes from the gap in r²SCAN on this structure."], "on_the_method": {"known_error": "In our tests on 27 semiconductors to which it gave under 1 eV, HSE06 missed the measured gap by 0.2 eV on average."}}, "run_times": {"this_property": ["HSE06 single point (2 atoms, 8×8×8 k-mesh): 4 s on 16 vCPUs (Intel Xeon).", "r²SCAN+SOC single point with band energies (2 atoms, 8×8×8 k-mesh, with a search for the band edges over many further k-points): 6 s on 4 vCPUs (Intel Xeon).", "Together these used 88 vCPU-seconds.", "Of these, the runs added for a study of the band edges with spin–orbit coupling (methods run: r²SCAN+SOC) used 24 vCPU-seconds.", "A calculation may also rest on runs that weren't added for it."]}}